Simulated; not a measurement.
{"formula": "Ni4GeP", "space_group": "Pnma", "property": "relaxed structure and formation energy", "method": {"name": "r²SCAN", "program": "dft", "known_error": "On alloys and other crystals with few anions or none in our tests, it missed measured formation enthalpies by 0.05 eV per atom and volumes by 1.5% on average. Its competing phases and elements may have used any of our builds. Put on one zero, their energies agreed within 0.13 meV per atom in nine of ten, but about one magnetic run in fifty ended in another state."}, "notes": ["A learned potential took the relaxation's first steps, and DFT finished it. No distortion of lower symmetry was looked for, except any that an order of spins or orbitals brings, so the crystal may be unstable against one.", "The hull is built from a list of measured and predicted phases of these elements, in the same method. Most of those were relaxed by a learned potential and then loosely by DFT, which in a few left the potential's cell as it was.", "In our tests the cohesive energies of 22 transition metals missed by 0.4 eV per atom on average, and a compound carries its elements' errors in proportion.", "The states at the Fermi level are averaged over about 0.1 eV.", "A label such as Ni1 counts that element's sites, in the structure's order.", "The formation energy is relative to ferromagnetic fcc Ni, diamond Ge and black P (measured enthalpies usually start from red P or else from white P, which lies higher).", "Our list of phases has no other structure of this formula, so none was compared."], "structure": {"cell": {"a": 5.936, "b": 3.285, "c": 14.013}, "sites": [["Ni", "4c", 0.0061, 0.25, 0.0646], ["Ni", "4c", 0.0568, 0.25, 0.7929], ["Ni", "4c", 0.1251, 0.25, 0.3477], ["Ni", "4c", 0.1316, 0.25, 0.5492], ["Ge", "4c", 0.2519, 0.25, 0.1898], ["P", "4c", 0.2506, 0.25, 0.9407]], "relaxed_in": "r²SCAN", "before_relaxation": {"source": "a calculated one from the Alexandria database", "space_group": "Pnma", "cell": {"a": 6.005, "b": 3.302, "c": 14.21}, "sites": [["Ni", "4c", 0.0064, 0.25, 0.0646], ["Ni", "4c", 0.0584, 0.25, 0.7931], ["Ni", "4c", 0.1242, 0.25, 0.348], ["Ni", "4c", 0.1322, 0.25, 0.5487], ["Ge", "4c", 0.251, 0.25, 0.1899], ["P", "4c", 0.2508, 0.25, 0.9409]]}}, "values": {"formation_energy_eV_per_atom": -0.398, "energy_above_hull_meV_per_atom": 20, "cohesive_energy_eV_per_atom": 4.71, "band_gap_eV": 0.0, "states_at_fermi_level_per_eV_per_atom": 0.4, "unenhanced_sommerfeld_coefficient_mJ_per_K2_per_mol_of_atoms": 0.95, "density_g_per_cm3": 8.22, "volume_Å3_per_atom": 11.39, "magnetic_order": "none", "dimensions_of_bonding": 3, "is_polar": false, "nearest_neighbours_Å": {"Ni–P": 2.22, "Ni–Ge": 2.28}, "neighbours": {"Ni1": "3 P (2 at 2.24 and 1 at 2.26 Å), 1 Ge at 2.28 Å and 8 Ni at 2.45 to 2.74 Å", "Ni2": "1 P at 2.37 Å, 4 Ge at 2.47 Å and 6 Ni (2 at 2.61, 2 at 2.62 and 2 at 2.78 Å)", "Ni3": "2 P at 2.22 Å, 2 Ge at 2.28 and 2.34 Å and 8 Ni at 2.57 to 2.82 Å", "Ni4": "3 P (1 at 2.27 and 2 at 2.35 Å), 8 Ni at 2.65 to 2.82 Å and 2 Ge at 2.66 Å", "Ge": "9 Ni at 2.28 to 2.66 Å", "P": "9 Ni at 2.22 to 2.37 Å"}, "shortest_distances_of_other_pairs_Å": {"Ge–Ge": 3.29}, "lowest_mixture_of_other_formulas": [{"formula": "Ni6Ge2P", "space_group": "P-62m", "share_of_atoms": 0.75, "formation_energy_eV_per_atom": -0.383, "structure_is_from": "the Materials Project"}, {"formula": "Ni2P", "space_group": "Fm-3m", "share_of_atoms": 0.25, "formation_energy_eV_per_atom": -0.524, "structure_is_from": "Alexandria"}], "energy_above_that_mixture_meV_per_atom": 20}, "notes_on_the_results": {"notes": ["Through their 3 P, Ni1 and Ni4 each share edges with 4 Ni, and corners with 16 Ni (Ni–P–Ni 69 to 143°). Through its 1 P, Ni2 shares corners with 8 Ni (Ni–P–Ni 69 to 135°). Through its 2 P, Ni3 shares edges with 2 Ni, and corners with 12 Ni (Ni–P–Ni 69 to 143°). That count leaves out Ge.", "The Ni₂P in the mixture lies 33 meV per atom below a measured form, which is in space group P-62m (COD 1537576).", "The relaxed crystal is itself among the listed phases, one from Alexandria.", "No lower state came from starting with parallel spins."]}, "run_times": {"relaxation_and_ground_state": ["The learned potential PET-OMat, first guess at the structure, which DFT may not use (24 atoms): 8 s on 4 vCPUs (AMD EPYC).", "r²SCAN single point, 2 runs (24 atoms): 35 s (120 k-points, light settings) and 58 s (36 k-points, spin-polarised) on 4 vCPUs (Intel Xeon).", "r²SCAN single point, 3 runs (24 atoms): from 22 s (120 k-points, spin-polarised, light settings) to 29 s (336 k-points) on 16 vCPUs (Intel Xeon), summing to 78 s.", "r²SCAN relaxation, 2 runs (24 atoms): 54 s (140 k-points, 7 steps) and 60 s (336 k-points, 5 steps) on 16 vCPUs (Intel Xeon).", "r²SCAN single point with band energies (24 atoms, 160 k-points, bands at 174 k-points): 60 s on 16 vCPUs (Intel Xeon).", "Together these used 74 vCPU-minutes."]}}